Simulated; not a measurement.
{"formula": "Ti4Ru5Si", "space_group": "P4/mmm", "property": "relaxed structure and formation energy", "method": {"name": "r²SCAN", "program": "dft", "known_error": "On alloys and other crystals with few anions or none in our tests, it missed measured formation enthalpies by 0.05 eV per atom and volumes by 1.5% on average. Its competing phases and elements may have used any of our builds. Put on one zero, their energies agreed within 0.13 meV per atom in nine of ten, but about one magnetic run in fifty ended in another state."}, "notes": ["A learned potential took the relaxation's first steps, and DFT finished it. No distortion of lower symmetry was looked for, except any that an order of spins or orbitals brings, so the crystal may be unstable against one.", "The hull is built from a list of measured and predicted phases of these elements, in the same method. Most of those were relaxed by a learned potential and then loosely by DFT, which in a few left the potential's cell as it was.", "In our tests the cohesive energies of 22 transition metals missed by 0.4 eV per atom on average, and a compound carries its elements' errors in proportion.", "The states at the Fermi level are averaged over about 0.1 eV.", "A label such as Ti1 counts that element's sites, in the structure's order.", "The formation energy is relative to ω-Ti (lower in r²SCAN than its usual form), hcp Ru and diamond Si.", "Our list of phases has no other structure of this formula, so none was compared."], "structure": {"cell": {"a": 3.041, "c": 15.122}, "sites": [["Ti", "2g", 0, 0, 0.1015], ["Ti", "2g", 0, 0, 0.3052], ["Ru", "1c", 0.5, 0.5, 0], ["Ru", "2h", 0.5, 0.5, 0.2038], ["Ru", "2h", 0.5, 0.5, 0.4074], ["Si", "1b", 0, 0, 0.5]], "relaxed_in": "r²SCAN", "before_relaxation": {"source": "a calculated one from the Alexandria database", "space_group": "P4/mmm", "cell": {"a": 3.056, "c": 15.215}, "sites": [["Ti", "2g", 0, 0, 0.1015], ["Ti", "2g", 0, 0, 0.3049], ["Ru", "1c", 0.5, 0.5, 0], ["Ru", "2h", 0.5, 0.5, 0.2036], ["Ru", "2h", 0.5, 0.5, 0.4072], ["Si", "1b", 0, 0, 0.5]]}}, "values": {"formation_energy_eV_per_atom": -0.823, "energy_above_hull_meV_per_atom": 67, "cohesive_energy_eV_per_atom": 6.31, "band_gap_eV": 0.0, "states_at_fermi_level_per_eV_per_atom": 0.15, "unenhanced_sommerfeld_coefficient_mJ_per_K2_per_mol_of_atoms": 0.36, "density_g_per_cm3": 8.61, "volume_Å3_per_atom": 13.98, "magnetic_order": "none", "dimensions_of_bonding": 3, "is_polar": false, "nearest_neighbours_Å": {"Ru–Si": 2.57, "Ti–Ru": 2.64}, "neighbours": {"Ti1": "8 Ru (4 at 2.64 and 4 at 2.65 Å) and 6 Ti (4 at 3.04, 1 at 3.07 and 1 at 3.08 Å)", "Ti2": "8 Ru (4 at 2.64 and 4 at 2.65 Å), 1 Si at 2.95 Å and 5 Ti (4 at 3.04 and 1 at 3.08 Å)", "Ru1": "8 Ti at 2.64 Å and 6 Ru (4 at 3.04 and 2 at 3.08 Å)", "Ru2": "8 Ti (4 at 2.64 and 4 at 2.65 Å) and 6 Ru (4 at 3.04 and 2 at 3.08 Å)", "Ru3": "4 Si at 2.57 Å, 4 Ti at 2.65 Å and 6 Ru (1 at 2.80, 4 at 3.04 and 1 at 3.08 Å)", "Si": "8 Ru at 2.57 Å and 2 Ti at 2.95 Å"}, "shortest_distances_of_other_pairs_Å": {"Si–Si": 3.04}, "lowest_mixture_of_other_formulas": [{"formula": "TiRu", "space_group": "Pm-3m", "share_of_atoms": 0.6, "formation_energy_eV_per_atom": -0.839, "structure_is_from": "the Materials Project"}, {"formula": "Ru2TiSi", "space_group": "Fm-3m", "share_of_atoms": 0.4, "formation_energy_eV_per_atom": -0.968, "structure_is_from": "the Materials Project"}], "energy_above_that_mixture_meV_per_atom": 67}, "notes_on_the_results": {"notes": ["No lower state came from starting with parallel spins.", "Its electrons could fill whole bands, but these overlap the next by at least 1.43 eV."]}, "run_times": {"relaxation_and_ground_state": ["The learned potential PET-MAD, first guess at the structure, which DFT may not use (10 atoms): 13 s on 4 vCPUs (Intel Xeon).", "r²SCAN single point, 5 runs (10 atoms): from 10 s (256 k-points, light settings) to 21 s (676 k-points) on 4 vCPUs (Intel Xeon), summing to 78 s.", "r²SCAN relaxation (10 atoms, 288 k-points, 7 steps): 26 s on 4 vCPUs (Intel Xeon).", "r²SCAN single point with band energies (10 atoms, 324 k-points, bands at 162 k-points): 13 s on 16 vCPUs (Intel Xeon).", "Together these used 11 vCPU-minutes."]}}